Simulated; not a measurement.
{"subject": "A step of wet etching: the Si–O bond of Si(OSiH₃)(CH₃)₂–OSiH₃, attacked in water by water, helped by H₃PO₄, with 3 further water molecules", "context": "The cluster is a free molecule that stands for one site of a low-k organosilicate, with no lattice to hold it. The etchant is met in hot phosphoric acid. Clusters and etchants are crossed systematically, so this needn't be a workable etch, and one step's rate isn't a film's etch rate.", "cluster_smiles": "C[Si:1](C)(O[SiH3])[O:2][SiH3]", "etchant_smiles": "[OH2:3].OP(O)(O)=O", "numbered_atoms": "1 is the centre, 2 leaves it, and 3 or an atom like it attacks. Protons on N, O, S and halogens are free to move, so the names are of the starting forms.", "total_charge": 0, "method": {"search": "A learned potential (OrbMol-v2), with a correction for the solvent that we fitted to DFT, searched at random for the complexes, intermediates and saddles, with protons passing directly or by way of the other molecules. It kept only paths on which the named etchant breaks the named bond, though a water may bind the centre too, and which leave the cluster's other bonds whole. So an attack by another of the molecules, on another bond or on a capping group may be faster. Most of that search ran on a quicker network that we taught to copy the potential, which then refined the lowest. All structures are closed shells, so no path by way of radicals, or of the solid's own electrons and holes, was searched.", "structures_and_vibrations": "B3LYP-D4 in PySCF, in a C-PCM continuum of water with SMD's radii (but at least 2 Å for metals), then converged the lowest candidates, followed each saddle downhill to both its ends by relaxations in short steps, and gave the vibrations, by differences of its forces. Its basis is def2-SVP on H to F, and def2-TZVP on heavier atoms without the main groups' f functions, with diffuse functions on N, chalcogens and halogens. Every structure, vibration and energy here is from DFT or beyond. ", "energies": "Final energies are single points by PySCF, in the def2-TZVPD basis with density fitting, in SMD's continuum of water at 25 °C, with SMD18's radii for Br and I and at least 2 Å for each metal. Elements past Kr have def2's scalar-relativistic core potentials, and there is no other relativity, no spin–orbit coupling and no counterpoise correction. The second continuum is C-PCM, with 1.2 times the van der Waals radii (1.32 Å for H, and at least 2.4 Å for metals) and no surface tensions. The values in a vacuum are on the same structures. There most ions with two or more negative charges don't bind their last electrons, which only the basis holds in. CCSD(T) is a composite estimate of its basis limit in a vacuum, with ωB97M-V's solvation energy added: Hartree–Fock in quadruple zeta, MP2's correlation extrapolated from triple and quadruple zeta (both by PySCF), and Psi4's DLPNO-CCSD(T) less its local MP2 in triple zeta, with its normal cut-offs, but for a tight one on pairs and looser ones on triples. The bases are jun-cc-pV(n+d)Z for H, B to F and Al to Cl, cc-pwCVnZ for the d block, and aug-cc-pwCVnZ less its highest diffuse shell for the heavier p block, with core potentials from Cu on. The d block's outer cores and the heavier p block's d shells are correlated, and other cores are frozen. On 14 small reactions of ours, the local approximation was 0.014 eV (0.6% of their mean size) from canonical CCSD(T) on average, and at most 0.04 eV (3%), and bound every complex a little too weakly.", "charges_and_bond_orders": "Charges, Wiberg's bond orders (both in intrinsic atomic orbitals) and frontier levels are ωB97M-V's in SMD. Atoms are numbered by their lines in that point's own structure, and angles are in degrees.", "free_energies": "A free energy adds to each method's energy the zero-point and thermal terms of a rigid rotor and harmonic oscillator, with Grimme's free-rotor entropy for soft modes, at 1 mol/L. Each state is the lowest arrangement that was found for it, with no symmetry number or entropy of conformers, so values are for one bond. Changes of conformer and of hydrogen bonds, the moves of protons away from an intermediate's centre or within the reactants' and products' complexes, and a metal's uptake of water are all taken to be fast.", "barriers_and_rates": "The barrier is the largest rise in free energy along the path, from the separate reactants, their complex, or any intermediate that is reached before that rise's top. B3LYP-D4, with estimated thermal terms, judges which minima off the path are so reached. But where such a minimum seemed deep enough to raise the barrier, and its way in lay within about 30 kJ/mol of that top, ωB97M-V at 25 °C settles it for all methods. Every method's barrier is along the path that is lowest by ωB97M-V, which needn't be its own lowest. Rates are Eyring's, with no tunnelling or recrossing. The continuum is that of pure water at 25 °C at every temperature, which is a rough stand-in for a hot or concentrated bath, and its own entropy is counted in the energy. Bringing molecules together costs a gas's entropy here, so a barrier from the separate reactants probably grows too fast with temperature, by roughly 15 kJ/mol in 100 K, and these rates give no reliable activation energy."}, "known_errors": "These calculations missed their check against measurements, in every method. On 31 measured rates of molecules in water, ωB97M-V's barriers are 13 kJ/mol (17%) off on average, which is over a hundredfold in rate. It orders 49 of 53 clearly different pairs of molecules' rates rightly, but its differences are about as far off as the measured ones are large. Against 19 etch rates of Si, Ge and their compounds, each taken as one site's barrier, it's 27 kJ/mol (30%) off, and orders only 16 of 21 clear pairs rightly, so it doesn't predict selectivities. Its 22 activation energies are 30 kJ/mol (51%) too low on average. No molecule tested an oxidation, fluoride's attack on Si, or any bond of Si or Ge but Si–O, and nothing tested HfO₂, ZrO₂, a low-k film or any III–V compound but AlN. For Si–O bonds, ωB97M-V's barriers are 13 kJ/mol (19%) too high on average for four methylsiloxanes with H₃O⁺ and OH⁻, but 30 (30%) too low against six etch rates of silica. Water's own path also runs in such a bath, so a barrier above water's doesn't mean that this etchant slows the step. In our own tests, three new searches in place of the one, with an earlier and less thorough way of following them up, moved 102 barriers by 4 kJ/mol (6%) on average, 13 of them by over 10, and by at most 26. Converging and vibrating the structures again in a triple-zeta basis on every atom moved 21 smaller cases' barriers by 1.2 kJ/mol (1.4%) on average, and by at most 4. The forces leave out the grid's response. Adding it, on a finer grid, moved 34 structures' free energies by 0.3 kJ/mol on average (0.4% of a typical barrier), and by at most 3.", "separate_reactants": {"about": "The zero of every level is the cluster alone at 1 mol/L, and the etchant together with its waters at 1 mol/L, each in the continuum.", "cluster": {"centre": "Si2", "centre's_charge": 1.73, "centre's_neighbours": [{"atoms": "Si2–O6", "group": "O(Si), which leaves", "length_ang": 1.654, "bond_order": 0.71, "charge": -1.01, "hydrogen_bonds_accepted": 0}, {"atoms": "Si2–C1", "group": "CH₃", "length_ang": 1.85, "bond_order": 0.82, "charge": -0.93, "angle_from_the_leaving_atom": 108}, {"atoms": "Si2–C3", "group": "CH₃", "length_ang": 1.85, "bond_order": 0.82, "charge": -0.93, "angle_from_the_leaving_atom": 110}, {"atoms": "Si2–O4", "group": "O(Si)", "length_ang": 1.654, "bond_order": 0.71, "charge": -1.01, "hydrogen_bonds_accepted": 0, "angle_from_the_leaving_atom": 107}], "highest_filled_eV": -10.277, "lowest_empty_eV": 0.916}, "etchant_with_its_waters": {"molecules": "H₃PO₄ + 4 H₂O", "highest_filled_eV": -11.133}}, "mechanism": "direct: no adduct of the new group was found to lie on the path", "lowest_path_found": [{"point": "the reactants' complex", "molecules": "Si₃C₂H₁₂O₂ + H₃PO₄ + 4 H₂O", "free_energy_at_25_C_kJ_per_mol": {"ωB97M-V": 27.4, "PBE0-D3(BJ)": 21.5, "r²SCAN-D4": 22.4, "LC-ωPBE-D3(BJ)": 23.7, "ωB97M-V in C-PCM": 30.0}, "energy_without_thermal_terms_by_ωB97M-V_kJ_per_mol": -38.9, "centre": "Si2", "centre's_charge": 1.71, "centre's_neighbours": [{"atoms": "Si2–O6", "group": "O(Si), which leaves", "length_ang": 1.657, "bond_order": 0.72, "charge": -0.99, "hydrogen_bonds_accepted": 1}, {"atoms": "Si2–C1", "group": "CH₃", "length_ang": 1.848, "bond_order": 0.83, "charge": -0.93, "angle_from_the_leaving_atom": 110}, {"atoms": "Si2–C3", "group": "CH₃", "length_ang": 1.845, "bond_order": 0.83, "charge": -0.92, "angle_from_the_leaving_atom": 109}, {"atoms": "Si2–O4", "group": "O(Si)", "length_ang": 1.675, "bond_order": 0.67, "charge": -0.99, "hydrogen_bonds_accepted": 1, "angle_from_the_leaving_atom": 104}]}, {"point": "saddle 1", "what": "Between the two ends of its descents, Si2–O15 forms, Si2–O6 breaks, H30 moves from O8 to O6, H31 moves from O9 to O8, H35 moves from O14 to O13 and H36 moves from O15 to O14.", "unstable_mode_per_cm": "503i", "that_mode_mostly_changes": ["O8–H30", "O6–H30"], "free_energy_at_25_C_kJ_per_mol": {"ωB97M-V": 102.8, "PBE0-D3(BJ)": 102.5, "r²SCAN-D4": 99.9, "LC-ωPBE-D3(BJ)": 97.9, "ωB97M-V in C-PCM": 112.9}, "energy_without_thermal_terms_by_ωB97M-V_kJ_per_mol": 43.8, "centre": "Si2", "centre's_charge": 1.63, "centre's_neighbours": [{"atoms": "Si2–O6", "group": "OH(Si), which leaves", "length_ang": 1.884, "bond_order": 0.44, "charge": -0.89, "hydrogen_bonds_accepted": 0}, {"atoms": "Si2–C1", "group": "CH₃", "length_ang": 1.861, "bond_order": 0.84, "charge": -0.89, "angle_from_the_leaving_atom": 96}, {"atoms": "Si2–C3", "group": "CH₃", "length_ang": 1.862, "bond_order": 0.85, "charge": -0.89, "angle_from_the_leaving_atom": 93}, {"atoms": "Si2–O4", "group": "O(Si)", "length_ang": 1.692, "bond_order": 0.67, "charge": -0.98, "hydrogen_bonds_accepted": 1, "angle_from_the_leaving_atom": 88}, {"atoms": "Si2–O15", "group": "OH₂", "length_ang": 2.02, "bond_order": 0.34, "charge": -0.72, "hydrogen_bonds_accepted": 0, "angle_from_the_leaving_atom": 171}], "other_changing_bonds": [{"atoms": "O6–H30", "length_ang": 1.168, "bond_order": 0.45}, {"atoms": "O8–H30", "length_ang": 1.254, "bond_order": 0.38}, {"atoms": "O8–H31", "length_ang": 1.023, "bond_order": 0.66}, {"atoms": "O9–H31", "length_ang": 1.545, "bond_order": 0.18}], "other_imaginary_modes_counted_as_real_per_cm": ["78i"]}, {"point": "the products' complex", "molecules": "Si₂C₂H₁₀O₂ + H₃PO₄ + SiH₄O + 3 H₂O", "free_energy_at_25_C_kJ_per_mol": {"ωB97M-V": 38.2, "PBE0-D3(BJ)": 34.1, "r²SCAN-D4": 33.5, "LC-ωPBE-D3(BJ)": 36.8, "ωB97M-V in C-PCM": 42.4}, "energy_without_thermal_terms_by_ωB97M-V_kJ_per_mol": -29.8, "centre": "Si2", "centre's_charge": 1.72, "centre's_neighbours": [{"atoms": "Si2–O6", "group": "OH(Si), which leaves", "length_ang": 4.762, "bond_order": 0, "charge": -0.89, "hydrogen_bonds_accepted": 1}, {"atoms": "Si2–C1", "group": "CH₃", "length_ang": 1.855, "bond_order": 0.82, "charge": -0.93}, {"atoms": "Si2–C3", "group": "CH₃", "length_ang": 1.849, "bond_order": 0.83, "charge": -0.92}, {"atoms": "Si2–O4", "group": "O(Si)", "length_ang": 1.653, "bond_order": 0.71, "charge": -1.0, "hydrogen_bonds_accepted": 0}, {"atoms": "Si2–O15", "group": "OH", "length_ang": 1.668, "bond_order": 0.73, "charge": -0.87, "hydrogen_bonds_accepted": 1}]}], "barrier": {"at_25_C_kJ_per_mol": {"ωB97M-V": 102.8, "PBE0-D3(BJ)": 102.5, "r²SCAN-D4": 99.9, "LC-ωPBE-D3(BJ)": 97.9, "ωB97M-V in C-PCM": 112.9}, "range_over_the_methods_kJ_per_mol": 15.0, "that_range_as_percent_of_ωB97M-V's_barrier": 15, "by_ωB97M-V_it_runs": "from the separate reactants to saddle 1", "its_parts_by_ωB97M-V_kJ_per_mol": {"energy_in_a_vacuum": 57.7, "the_continuum": -13.9, "zero_point_energy": 1.2, "thermal_enthalpy": -0.5, "minus_T_times_entropy": 58.3}, "the_same_rise_by_the_structures'_B3LYP-D4_kJ_per_mol": 103.6}, "rates": [{"celsius": 25, "barrier_by_ωB97M-V_kJ_per_mol": 102.8, "log10_of_the_rate_per_second_with_1_mol_per_L_of_etchant": {"ωB97M-V": -5.2, "PBE0-D3(BJ)": -5.2, "r²SCAN-D4": -4.7, "LC-ωPBE-D3(BJ)": -4.4, "ωB97M-V in C-PCM": -7.0}, "log10_of_the_dilute_rate_constant_from_the_separate_reactants_by_ωB97M-V_L_per_mol_s": -5.2}, {"celsius": 80, "barrier_by_ωB97M-V_kJ_per_mol": 113.9, "log10_of_the_rate_per_second_with_1_mol_per_L_of_etchant": {"ωB97M-V": -4.0, "PBE0-D3(BJ)": -3.9, "r²SCAN-D4": -3.6, "LC-ωPBE-D3(BJ)": -3.3, "ωB97M-V in C-PCM": -5.5}}, {"celsius": 160, "barrier_by_ωB97M-V_kJ_per_mol": 130.1, "log10_of_the_rate_per_second_with_1_mol_per_L_of_etchant": {"ωB97M-V": -2.7, "PBE0-D3(BJ)": -2.7, "r²SCAN-D4": -2.4, "LC-ωPBE-D3(BJ)": -2.1, "ωB97M-V in C-PCM": -4.0}}], "another_path": {"mechanism": "associative: the centre takes a new group, and the bond breaks afterwards", "points": ["the reactants' complex", {"point": "saddle 2", "what": "Between the two ends of its descents, Si2–O15 forms, H30 moves from O8 to O6 and H31 moves from O9 to O8.", "unstable_mode_per_cm": "437i", "that_mode_mostly_changes": ["O8–H30", "O6–H30"], "free_energy_at_25_C_kJ_per_mol": {"ωB97M-V": 105.6, "PBE0-D3(BJ)": 105.3, "r²SCAN-D4": 102.5, "LC-ωPBE-D3(BJ)": 100.9, "ωB97M-V in C-PCM": 116.3}, "energy_without_thermal_terms_by_ωB97M-V_kJ_per_mol": 44.1, "note": "By ωB97M-V, with the thermal terms, it lies under a neighbouring minimum, and so is no barrier from that side.", "centre": "Si2", "centre's_charge": 1.63, "centre's_neighbours": [{"atoms": "Si2–O6", "group": "OH(Si), which leaves", "length_ang": 1.896, "bond_order": 0.43, "charge": -0.89, "hydrogen_bonds_accepted": 0}, {"atoms": "Si2–C1", "group": "CH₃", "length_ang": 1.862, "bond_order": 0.85, "charge": -0.89, "angle_from_the_leaving_atom": 93}, {"atoms": "Si2–C3", "group": "CH₃", "length_ang": 1.861, "bond_order": 0.84, "charge": -0.9, "angle_from_the_leaving_atom": 94}, {"atoms": "Si2–O4", "group": "O(Si)", "length_ang": 1.686, "bond_order": 0.67, "charge": -0.98, "hydrogen_bonds_accepted": 1, "angle_from_the_leaving_atom": 88}, {"atoms": "Si2–O15", "group": "OH₂", "length_ang": 2.009, "bond_order": 0.34, "charge": -0.72, "hydrogen_bonds_accepted": 0, "angle_from_the_leaving_atom": 172}], "other_changing_bonds": [{"atoms": "O6–H30", "length_ang": 1.16, "bond_order": 0.46}, {"atoms": "O8–H30", "length_ang": 1.264, "bond_order": 0.37}, {"atoms": "O8–H31", "length_ang": 1.021, "bond_order": 0.66}, {"atoms": "O9–H31", "length_ang": 1.552, "bond_order": 0.17}]}, {"point": "intermediate 1", "what": "an adduct", "molecules": "Si₃C₂H₁₅O₃⁺ + H₂PO₄⁻ + 3 H₂O", "free_energy_at_25_C_kJ_per_mol": {"ωB97M-V": 107.7, "PBE0-D3(BJ)": 109.5, "r²SCAN-D4": 107.9, "LC-ωPBE-D3(BJ)": 106.6, "ωB97M-V in C-PCM": 118.2}, "energy_without_thermal_terms_by_ωB97M-V_kJ_per_mol": 38.2, "centre": "Si2", "centre's_charge": 1.65, "centre's_neighbours": [{"atoms": "Si2–O6", "group": "OH(Si), which leaves", "length_ang": 1.946, "bond_order": 0.37, "charge": -0.84, "hydrogen_bonds_accepted": 0}, {"atoms": "Si2–C1", "group": "CH₃", "length_ang": 1.859, "bond_order": 0.84, "charge": -0.9, "angle_from_the_leaving_atom": 93}, {"atoms": "Si2–C3", "group": "CH₃", "length_ang": 1.858, "bond_order": 0.84, "charge": -0.89, "angle_from_the_leaving_atom": 91}, {"atoms": "Si2–O4", "group": "O(Si)", "length_ang": 1.656, "bond_order": 0.71, "charge": -1.0, "hydrogen_bonds_accepted": 0, "angle_from_the_leaving_atom": 86}, {"atoms": "Si2–O15", "group": "OH₂", "length_ang": 2.001, "bond_order": 0.35, "charge": -0.7, "hydrogen_bonds_accepted": 0, "angle_from_the_leaving_atom": 175}]}, {"point": "saddle 3", "what": "Between the two ends of its descents, Si2–O6 breaks, H34 moves from O14 to O13 and H37 moves from O15 to O14.", "unstable_mode_per_cm": "101i", "that_mode_mostly_changes": ["Si2–O6"], "free_energy_at_25_C_kJ_per_mol": {"ωB97M-V": 110.7, "PBE0-D3(BJ)": 112.2, "r²SCAN-D4": 110.1, "LC-ωPBE-D3(BJ)": 111.0, "ωB97M-V in C-PCM": 121.6}, "energy_without_thermal_terms_by_ωB97M-V_kJ_per_mol": 43.6, "centre": "Si2", "centre's_charge": 1.67, "centre's_neighbours": [{"atoms": "Si2–O6", "group": "OH(Si), which leaves", "length_ang": 2.332, "bond_order": 0.18, "charge": -0.87, "hydrogen_bonds_accepted": 0}, {"atoms": "Si2–C1", "group": "CH₃", "length_ang": 1.851, "bond_order": 0.85, "charge": -0.9, "angle_from_the_leaving_atom": 83}, {"atoms": "Si2–C3", "group": "CH₃", "length_ang": 1.853, "bond_order": 0.85, "charge": -0.89, "angle_from_the_leaving_atom": 84}, {"atoms": "Si2–O4", "group": "O(Si)", "length_ang": 1.643, "bond_order": 0.74, "charge": -0.99, "hydrogen_bonds_accepted": 0, "angle_from_the_leaving_atom": 83}, {"atoms": "Si2–O15", "group": "OH₂", "length_ang": 1.837, "bond_order": 0.47, "charge": -0.71, "hydrogen_bonds_accepted": 0, "angle_from_the_leaving_atom": 177}], "other_changing_bonds": [{"atoms": "O14–H37", "length_ang": 1.408, "bond_order": 0.26}, {"atoms": "O15–H37", "length_ang": 1.073, "bond_order": 0.57}]}, "the products' complex"], "barrier_at_25_C_kJ_per_mol": {"ωB97M-V": 110.7, "PBE0-D3(BJ)": 112.2, "r²SCAN-D4": 110.1, "LC-ωPBE-D3(BJ)": 111.0, "ωB97M-V in C-PCM": 121.6}}, "net_reaction": {"about": "That bond's reaction with the neutral reagent, between separate molecules in the continuum with no explicit water, each at 1 mol/L but for water, which is pure. Against eight measured equilibria, ωB97M-V's net reactions are 28 kJ/mol (109%) too favourable for the four in which HF replaces a borate's OH, and 6 (47%) off on average for the rest.", "smiles": "C[Si](C)(O[SiH3])O[SiH3] + O >> C[Si](C)(O)O[SiH3] + O[SiH3]", "free_energy_at_25_C_kJ_per_mol": {"ωB97M-V": 7.5, "PBE0-D3(BJ)": 8.8, "r²SCAN-D4": 7.0, "LC-ωPBE-D3(BJ)": 10.7, "CCSD(T)": 9.5, "ωB97M-V in C-PCM": 7.9}, "energy_without_thermal_terms_by_ωB97M-V_kJ_per_mol": 20.8}, "starts_in_the_search": 9032, "series": ["Si–OSiH₃, with OSiH₃ or CH₃ on the centre, in which what changes is the number of CH₃ groups on the centre", "Si(OSiH₃)(CH₃)₂–OSiH₃ with each etchant"], "structures_ang": {"the separate cluster": ["C -1.572 1.628 0.412", "Si -0.654 0.031 0.231", "C -1.641 -1.465 0.690", "O -0.152 -0.156 -1.334", "Si 0.835 0.438 -2.504", "O 0.704 0.120 1.170", "Si 2.152 -0.590 1.481", "H -1.893 1.777 1.455", "H -0.937 2.481 0.121", "H -2.470 1.632 -0.228", "H -1.970 -1.404 1.740", "H -1.042 -2.383 0.568", "H -2.537 -1.551 0.054", "H 1.869 1.322 -1.912", "H 0.035 1.211 -3.486", "H 1.493 -0.697 -3.194", "H 2.874 -0.858 0.212", "H 1.954 -1.871 2.204", "H 2.950 0.334 2.321"], "the reactants' complex": ["C -2.224 3.161 -0.136", "Si -1.812 1.410 -0.559", "C -2.470 0.834 -2.183", "O -0.147 1.225 -0.535", "Si 1.123 1.648 -1.524", "O -2.347 0.387 0.630", "Si -2.700 0.415 2.251", "O -1.905 -2.345 -0.138", "O 2.214 -1.992 2.354", "P 1.192 -1.599 1.247", "O 0.013 -2.582 1.529", "O 0.725 -0.133 1.622", "O 1.705 -1.649 -0.158", "O 4.527 -0.930 2.123", "O 4.283 -0.814 -0.572", "O -0.096 -2.151 -2.166", "H -3.317 3.304 -0.094", "H -1.796 3.448 0.838", "H -1.820 3.843 -0.902", "H -2.205 -0.218 -2.368", "H -3.568 0.929 -2.207", "H -2.057 1.444 -3.004", "H 2.348 1.636 -0.698", "H 1.240 0.683 -2.639", "H 0.879 3.006 -2.066", "H -2.483 -0.948 2.781", "H -1.826 1.387 2.947", "H -4.118 0.807 2.432", "H -1.370 -2.293 -0.972", "H -2.202 -1.428 0.030", "H -0.786 -2.511 0.876", "H 4.271 0.086 -0.932", "H 0.384 0.389 0.848", "H 4.566 -0.042 2.512", "H 3.141 -1.544 2.298", "H 0.128 -2.999 -2.578", "H 3.333 -1.081 -0.518", "H 4.555 -0.793 1.138", "H 0.621 -1.987 -1.507"], "saddle 1": ["C -1.378 -2.088 -1.380", "Si -0.397 -0.695 -0.634", "C 0.638 0.422 -1.705", "O -0.638 -0.341 1.003", "Si -1.973 -0.261 1.989", "O 1.083 -1.739 -0.118", "Si 1.043 -2.965 1.031", "O 3.306 -0.794 -0.252", "O 3.238 1.578 0.729", "P 2.153 1.994 1.686", "O 2.926 2.611 2.954", "O 1.468 0.700 2.336", "O 1.106 2.943 1.185", "O -1.256 2.924 -0.098", "O -1.989 0.521 -0.899", "O -2.950 0.718 -3.396", "H -1.878 -1.741 -2.298", "H -0.746 -2.950 -1.636", "H -2.164 -2.427 -0.687", "H 1.467 -0.128 -2.172", "H 1.071 1.239 -1.108", "H 0.026 0.875 -2.497", "H -2.524 1.111 2.025", "H -1.509 -0.637 3.344", "H -3.008 -1.214 1.530", "H 1.537 -2.453 2.328", "H -0.353 -3.432 1.159", "H 1.918 -4.061 0.558", "H 3.603 -0.718 -1.173", "H 2.142 -1.260 -0.230", "H 3.290 0.155 0.129", "H 2.337 3.003 3.621", "H 0.724 0.318 1.805", "H -1.885 3.289 0.544", "H -0.388 2.882 0.385", "H -1.767 1.459 -0.613", "H -2.344 0.581 -1.829", "H -2.268 0.505 -4.054", "H -3.659 0.076 -3.561"], "the products' complex": ["C 2.071 -0.137 3.024", "Si 1.682 -0.578 1.265", "C 3.023 -1.513 0.400", "O 1.349 0.803 0.420", "Si 1.473 2.440 0.426", "O -0.280 0.971 -2.788", "Si 1.250 0.348 -2.963", "O -2.416 -0.158 -4.082", "O -1.979 0.616 -0.631", "P -2.544 -0.861 -0.600", "O -3.400 -1.031 -1.888", "O -1.302 -1.809 -0.815", "O -3.324 -1.159 0.630", "O -1.734 -0.792 2.799", "O 0.318 -1.536 1.227", "O -1.575 1.696 1.656", "H 2.290 -1.042 3.614", "H 1.224 0.386 3.497", "H 2.952 0.524 3.074", "H 3.288 -2.422 0.964", "H 2.705 -1.812 -0.611", "H 3.927 -0.890 0.305", "H 1.321 2.977 1.800", "H 0.431 3.006 -0.458", "H 2.808 2.840 -0.086", "H 2.272 1.250 -2.384", "H 1.457 0.251 -4.426", "H 1.358 -0.993 -2.347", "H -2.111 -0.876 -4.659", "H -1.595 0.286 -3.757", "H -1.827 1.070 0.282", "H -3.001 -0.711 -2.782", "H -0.613 -1.743 -0.077", "H -2.445 -1.029 2.153", "H -1.993 -1.158 3.658", "H -0.745 0.926 -1.921", "H -0.382 -1.330 1.902", "H -2.313 2.268 1.917", "H -1.618 0.920 2.263"], "saddle 2": ["C 0.676 0.379 -1.700", "Si -0.424 -0.649 -0.605", "C -1.391 -2.093 -1.273", "O -0.682 -0.206 1.001", "Si -2.031 -0.086 1.960", "O 1.022 -1.724 -0.018", "Si 0.949 -3.109 0.926", "O 3.257 -0.791 -0.091", "O 3.166 1.627 0.784", "P 2.093 1.977 1.781", "O 2.876 2.560 3.058", "O 1.454 0.638 2.383", "O 1.011 2.920 1.343", "O -1.146 2.999 -0.266", "O -1.962 0.590 -0.972", "O -2.831 0.627 -3.506", "H 1.118 1.208 -1.127", "H 1.499 -0.219 -2.116", "H 0.102 0.814 -2.530", "H -0.736 -2.735 -1.882", "H -2.244 -1.779 -1.890", "H -1.789 -2.708 -0.449", "H -2.585 1.286 1.926", "H -1.596 -0.403 3.339", "H -3.058 -1.057 1.519", "H 2.200 -3.168 1.712", "H -0.228 -3.030 1.817", "H 0.836 -4.300 0.054", "H 3.573 -0.759 -1.009", "H 2.081 -1.255 -0.082", "H 3.239 0.174 0.242", "H 2.291 2.909 3.751", "H 0.692 0.289 1.850", "H -1.807 3.472 0.261", "H -0.350 2.925 0.324", "H -1.716 1.535 -0.727", "H -2.285 0.607 -1.916", "H -2.093 0.776 -4.119", "H -3.182 -0.243 -3.755"], "intermediate 1": ["C 1.201 1.157 1.241", "Si -0.077 -0.191 1.304", "C -0.512 -1.335 -0.093", "O -0.863 -0.390 2.748", "Si -1.233 -1.507 3.898", "O -1.533 1.005 0.815", "Si -2.892 1.358 1.748", "O -1.237 1.890 -1.542", "O 1.270 1.654 -2.188", "P 2.025 0.449 -2.680", "O 2.814 0.851 -4.037", "O 1.012 -0.700 -3.117", "O 3.073 -0.162 -1.801", "O 3.017 -2.042 0.073", "O 1.305 -1.497 1.927", "O -1.502 0.008 -3.570", "H 1.546 1.360 2.269", "H 2.075 0.832 0.658", "H 0.818 2.092 0.813", "H 0.287 -2.043 -0.347", "H -0.777 -0.768 -0.995", "H -1.402 -1.913 0.207", "H -2.355 -0.964 4.698", "H -0.065 -1.745 4.780", "H -1.642 -2.785 3.266", "H -3.704 2.267 0.908", "H -3.644 0.120 2.034", "H -2.488 2.037 2.995", "H -1.496 2.817 -1.665", "H -1.448 1.410 -0.136", "H -0.254 1.833 -1.771", "H 2.264 1.343 -4.670", "H 0.076 -0.403 -3.333", "H 2.804 -2.880 -0.364", "H 2.991 -1.350 -0.649", "H 1.817 -1.228 2.708", "H 1.990 -1.736 1.206", "H -1.652 0.430 -4.430", "H -1.608 0.727 -2.906"], "saddle 3": ["C 0.986 1.005 1.205", "Si 0.025 -0.576 1.258", "C -0.626 -1.473 -0.227", "O -0.795 -0.916 2.640", "Si -0.767 -0.811 4.282", "O -1.787 0.841 0.878", "Si -3.270 0.629 1.594", "O -1.509 1.755 -1.582", "O 1.054 1.939 -2.198", "P 1.947 0.815 -2.633", "O 2.558 1.306 -4.050", "O 1.109 -0.496 -2.972", "O 3.077 0.391 -1.736", "O 3.296 -1.579 -0.025", "O 1.465 -1.649 1.647", "O -1.433 -0.108 -3.631", "H 0.724 1.610 2.087", "H 2.071 0.824 1.219", "H 0.740 1.588 0.309", "H 0.094 -2.217 -0.595", "H -0.857 -0.778 -1.042", "H -1.557 -1.994 0.047", "H 0.333 -1.645 4.824", "H -2.066 -1.306 4.789", "H -0.566 0.597 4.701", "H -3.730 -0.774 1.461", "H -3.157 0.976 3.028", "H -4.246 1.530 0.933", "H -1.916 2.618 -1.751", "H -1.731 1.226 -0.048", "H -0.531 1.868 -1.776", "H 3.219 0.697 -4.419", "H 0.168 -0.336 -3.287", "H 3.181 -0.822 -0.682", "H 4.155 -1.431 0.400", "H 1.279 -2.581 1.857", "H 2.275 -1.625 0.943", "H -1.568 0.323 -4.488", "H -1.645 0.580 -2.957"]}, "run_times": ["search by a learned potential (OrbMol-v2) plus a model of solvation (39 atoms): 1,187 s on 32 vCPUs (AMD EPYC).", "convergence of saddles, with the descents to their ends, by B3LYP-D4 in C-PCM water, in PySCF, 4 runs (39 atoms): 1,171 to 3,849 s each on 16 vCPUs (AMD EPYC).", "relaxation of the lowest candidates by B3LYP-D4 in C-PCM water, in PySCF, 3 runs (39 atoms): 748 to 863 s each on 16 vCPUs (AMD EPYC).", "vibrations by B3LYP-D4 in C-PCM water, in PySCF, 14 runs (39 atoms): 858 to 1,977 s each on 32 vCPUs (AMD EPYC).", "def2-TZVPD single points in PySCF, in four functionals in SMD water, and in ωB97M-V also in C-PCM and a vacuum, 10 runs (39 atoms): 1,304 to 1,944 s each on 8 vCPUs (AMD EPYC, Intel Xeon).", "search by a learned potential (OrbMol-v2) plus a model of solvation, 3 runs (16 to 20 atoms): 130 to 636 s each on 16 vCPUs (AMD EPYC, Intel Xeon).", "relaxation of the lowest candidates by B3LYP-D4 in C-PCM water, in PySCF, 2 runs (19 to 20 atoms): 182 to 190 s each on 8 vCPUs (AMD EPYC, Intel Xeon).", "vibrations by B3LYP-D4 in C-PCM water, in PySCF, 3 runs (16 to 20 atoms): 156 to 343 s each on 16 vCPUs (AMD EPYC, Intel Xeon).", "search by a learned potential (OrbMol-v2) plus a model of solvation, 2 runs (3 to 6 atoms): 10 to 18 s each on 4 vCPUs (AMD EPYC).", "relaxation of the lowest candidates by B3LYP-D4 in C-PCM water, in PySCF, 3 runs (3 to 16 atoms): 17 to 162 s each on 4 vCPUs (AMD EPYC).", "vibrations by B3LYP-D4 in C-PCM water, in PySCF, 2 runs (3 to 6 atoms): 7 to 21 s each on 4 vCPUs (AMD EPYC).", "def2-TZVPD single points in PySCF, in four functionals in SMD water, and in ωB97M-V also in C-PCM and a vacuum, 5 runs (3 to 20 atoms): 18 to 464 s each on 4 vCPUs (AMD EPYC, Intel Xeon)."]}